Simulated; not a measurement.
{"property": "core-level binding energies and their shifts (XPS)", "surface": "Si₀.₅Ge₀.₅(100)-(2×1), with one H on each dimer atom", "species": "CF2 (difluorocarbene), after a reaction on the surface. Its C is bonded to 1 Ge and 1 Si of the surface. It has gone into one of the slab's bonds. Within the slab 1 Ge–Si bond opened.", "structure_from": "r²SCAN+rVV10 in our DFT code relaxed it, after a search with a learned potential. That search was for the whole adsorbate and met this product on the way, so other products may lie lower, and the barrier to it wasn't calculated. In that functional it lies at -2.35 eV from the clean slab and the free adsorbate.", "series": ["Core levels of the products of the adsorption of CFx on Si₀.₅Ge₀.₅(100)-(2×1), with one H on each dimer atom, changing the number of F", "Core levels of the products of the adsorption of CF2 on H-ended (100) faces, changing the semiconductor", "Core levels of the products of the adsorption of CF2 on Si₀.₅Ge₀.₅(100), changing how the surface is ended"], "slab": "The slab was cut from the bulk crystal, with 7 atomic layers and an H-capped back. The lowest 2 layers and their H are held. Here its cell has 28 Si, 28 Ge, 24 H, C and 2 F in all, on 1.22 nm², which makes 0.82 of the added species per nm². The alloy is one random arrangement, with each layer half Ge and every dimer Si–Ge, whereas Ge gathers at a real face.", "definition": "A binding energy is the energy that takes one electron out of that atom's core shell, with the other electrons relaxed and the nuclei held, as in the main line of an X-ray photoelectron spectrum (XPS). It counts from the clean face's vacuum level, with the substrate's own lines held where they are on the clean face, as spectra are aligned in practice. A measured spectrum counts from the sample's Fermi level, and so lies several eV lower, so it's the distances between the lines here, the substrate's included, that compare with one. A shift is this line less the other, so that a positive one is a higher binding energy. Its initial-state part is the change in the depth of the shell's Kohn–Sham level without a hole, and its final-state part is the rest, which is negative where the hole is better screened. Satellites, multiplets and vibrations are left out.", "method": "Plane-wave PAW DFT in VASP 6.6.1, in r²SCAN, HSE06 and PBEsol, all on that one structure, with a cutoff of 450 eV, real-space projectors, Gaussian smearing of 0.05 eV, a shifted 2×2 mesh, and the Coulomb kernel cut off across the vacuum. The PAW files are Si_GW, Ge_d, H, C and F. Each energy is the difference of two self-consistent total energies, with and without the hole (ΔSCF). The hole is spherical and has no spin, and the rest of the core is frozen. The runs have no spin. The electron leaves the slab. Our own classical correction turns the thin slab, with a hole in every cell, into a thick solid with one hole. It treats the hole as a charge in a layered dielectric (after Komsa and Pasquarello, Phys. Rev. Lett. 110, 095505, 2013), whose permittivity is the slab's own answer to a field in r²SCAN. With a hole the bands' fillings are held, with few or no empty bands, so VASP's warnings of too few bands and of their order are expected. The energy is minimised until a step gains under 3 meV, or for at most 16 steps (twice, if those still gain over 30), in PBEsol from the ground state's orbitals, and then in each other functional from the last one's. That aims at the state which grows out of the ground state, though where the hole pulls an empty level down, electrons can drift into it. Ge's 3d shell is in the valence, so a hole in its 3p shell stands in for one in 3d. HSE06 took one point of that mesh, plus r²SCAN's change from there to the whole mesh. Charges are Bader's, from critic2, and count the hole's own. They're only a rough guide to a shift, since a hole makes its atom's basin swell, and the border between two atoms of one element moves easily. So a species' gain of Bader electrons overstates what the hole draws from the slab, most of all where its atom is bonded to the surface. A bond here is a distance within about 0.4 Å of the sum of two covalent radii.", "scale": "The calculation gives only differences, so each functional is made to match one measured line of each element, which no shift depends on: C 1s at 290.84 eV in CH4 gas (as given by Wang and Chong, 2025); F 1s at 694.31 eV in HF gas (as given by Beach, 1985); Si 2p3/2 at 107.1 eV in SiH4 gas (our estimate from the 107.3 eV that Ozaki et al., 2016 give for Si 2p, which we take for the doublet's centre); Ge 3d5/2 at 36.85 eV in GeH4 gas (our estimate from the unresolved doublet's 36.9 eV in Perry and Jolly, 1973, on a later calibration).", "known_errors": "Our lab check was on bare and ended faces of Si, Ge, diamond and SiC, small organic molecules on Si and Ge, and bare III–V faces. r²SCAN missed 31 measured shifts between two lines of one element in one sample by 0.12 eV on average, or 25% of their mean size (HSE06 by 0.12 eV and PBEsol by 0.14 eV), and by 0.6 at most, and had the right sign in 24 of the 25 of 0.2 eV or more. It missed 6 distances between lines of unlike elements by 0.17 eV on average, or 0.06% (HSE06 by 0.16 eV and PBEsol by 0.24 eV), and by 0.3 at most. In a change of those from one species or surface to another it missed by 0.23 eV, or 25% of the changes' mean size. That met our own marks. On the molecules by which we chose the PAW files, r²SCAN's shifts differed on average from those of all-electron PySCF, whose whole core relaxes, by 0.05 eV for C (1%; 10 molecules; 0.03 eV in the final-state part alone), 0.03 eV for F (3%; 8 molecules; 0.01 eV in the final-state part alone), 0.18 eV for Si (7%; 6 molecules; 0.11 eV in the final-state part alone) and 0.04 eV for Ge (1%; 5 molecules; 0.10 eV in the final-state part alone). In tests on a few insulators and semiconductors, a line moved by 0.03 eV on average and 0.16 at most with the holes twice as far apart, at the same coverage (21 holes, in PBEsol); by 0.03 eV on average and 0.10 at most with a thicker slab (9 holes, in PBEsol); by 0.01 eV on average and 0.08 at most with a finer k-mesh (15 holes, in PBEsol); by 0.03 eV on average and 0.13 at most with a cutoff of 600 eV and exact projectors (9 holes, in r²SCAN). Between our thin slabs of one compound, the distance of the substrate's own lines from each other varies by up to about 0.4 eV (0.7 in SrTiO₃). No shift of a surface species from a free molecule was checked against measurements, and such a one also has the error of the face's vacuum level. The lines are for this coverage, and include the field of the species in the other cells. In three PBEsol tests outside metals, a quarter of the coverage moved a line by 0.14 to 0.37 eV, or 14 to 27% of the species' change to the vacuum level. A line also depends on its structure: bonds 0.02 Å shorter moved one molecule's Hf 4f by 0.22 eV.", "substrate": {"about": "Its own lines are of a hole on one atom near the clean slab's middle, which is only 4 Å under its outermost atoms, moved by their initial-state shifts to the mean of that element's atoms there.", "binding_energy_eV": {"Si 2p3/2": {"r²SCAN": 103.95, "HSE06": 104.0, "PBEsol": 104.08}, "Ge 3d5/2": {"r²SCAN": 33.63, "HSE06": 33.68, "PBEsol": 33.69}}, "standard_deviation_of_those_atoms'_levels_in_r²SCAN_eV": {"Si": 0.18, "Ge": 0.12}, "electronic_permittivity_in_the_slab's_middle_in_r²SCAN": 12.2, "change_of_the_vacuum_level_from_the_clean_face's_in_r²SCAN_eV": 0.33}, "lines": [{"line": "C 1s", "atom": "C1", "which_is": "C in CF2, bonded to 2 F, and to Si and Ge of the surface", "atoms_like_it_with_itself": 1, "bond_lengths_ang": {"F": [1.39, 1.39], "surface Si": [1.94], "surface Ge": [2.03]}, "height_over_the_clean_face's_outermost_heavy_atom_ang": 1.0, "binding_energy_eV": {"r²SCAN": 292.12, "HSE06": 292.24, "PBEsol": 292.17}, "shifts": [{"from": "free CF2's C bonded to 2 F", "eV": {"r²SCAN": -6.08, "HSE06": -6.33, "PBEsol": -5.95}, "initial-state_part_in_r²SCAN_eV": -1.45, "final-state_part_in_r²SCAN_eV": -4.63}], "in_r²SCAN": {"bader_charge_without_and_with_the_hole_e": [0.26, -0.11], "species'_gain_of_bader_electrons_with_the_hole": 0.65, "correction_for_the_hole's_images_already_included_eV": 2.39}}, {"line": "F 1s", "atom": "F2", "which_is": "F in CF2, bonded to C", "atoms_like_it_with_itself": 2, "bond_lengths_ang": {"C": [1.39]}, "height_over_the_clean_face's_outermost_heavy_atom_ang": 1.9, "binding_energy_eV": {"r²SCAN": 690.72, "HSE06": 690.65, "PBEsol": 690.74}, "shifts": [{"from": "free CF2's F bonded to C", "eV": {"r²SCAN": -4.76, "HSE06": -4.81, "PBEsol": -4.78}, "initial-state_part_in_r²SCAN_eV": -1.94, "final-state_part_in_r²SCAN_eV": -2.82}], "in_r²SCAN": {"bader_charge_without_and_with_the_hole_e": [-0.67, 0.04], "species'_gain_of_bader_electrons_with_the_hole": 0.41, "correction_for_the_hole's_images_already_included_eV": 2.56}}, {"line": "Si 2p3/2", "atom": "Si3", "which_is": "surface Si bonded to H, Si and Ge, and to C of the species", "atoms_like_it_with_itself": 1, "bond_lengths_ang": {"H": [1.49], "Si": [2.35], "Ge": [2.39], "species C": [1.94]}, "height_over_the_clean_face's_outermost_heavy_atom_ang": 0.0, "binding_energy_eV": {"r²SCAN": 104.36, "HSE06": 104.41, "PBEsol": 104.41}, "shifts": [{"from": "the substrate's own line", "eV": {"r²SCAN": 0.41, "HSE06": 0.4, "PBEsol": 0.32}, "initial-state_part_in_r²SCAN_eV": -0.08, "final-state_part_in_r²SCAN_eV": 0.49}], "in_r²SCAN": {"bader_charge_without_and_with_the_hole_e": [1.39, 0.23], "correction_for_the_hole's_images_already_included_eV": 2.29}}, {"line": "Ge 3d5/2", "atom": "Ge4", "which_is": "surface Ge bonded to H and 2 Ge, and to C of the species", "atoms_like_it_with_itself": 1, "bond_lengths_ang": {"H": [1.54], "Ge": [2.42, 2.43], "species C": [2.03]}, "height_over_the_clean_face's_outermost_heavy_atom_ang": 0.1, "binding_energy_eV": {"r²SCAN": 34.06, "HSE06": 34.12, "PBEsol": 34.07}, "shifts": [{"from": "the substrate's own line", "eV": {"r²SCAN": 0.43, "HSE06": 0.43, "PBEsol": 0.38}, "initial-state_part_in_r²SCAN_eV": 0.08, "final-state_part_in_r²SCAN_eV": 0.35}], "in_r²SCAN": {"bader_charge_without_and_with_the_hole_e": [0.64, 0.41], "correction_for_the_hole's_images_already_included_eV": 2.29}}], "agreement_of_the_functionals": {"shifts_whose_sign_they_agree_on": 4, "shifts_whose_sign_they_disagree_on": 0, "their_mean_span": "0.14 eV, or 5% of the shifts' mean size"}, "clean_face's_top_atoms'_binding_energies_in_r²SCAN_eV": ["Ge bonded to H, 2 Ge and Si, 0.0 Å deep: 33.85", "Si bonded to H and 3 Ge, 0.0 Å deep: 104.17", "Ge bonded to H, 2 Si and Ge, 0.0 Å deep: 33.84", "Ge bonded to H and 3 Si, 0.0 Å deep: 33.86", "Si bonded to H, Si and 2 Ge, 0.1 Å deep: 104.14", "Si bonded to H, 2 Si and Ge, 0.1 Å deep: 104.13", "Ge bonded to Si and 3 Ge, 1.2 Å deep: 33.63", "Si bonded to Si and 3 Ge, 1.3 Å deep: 103.95"], "structure": {"about": "In Å, with z along the outward normal. The atoms with lines are numbered, and the rest of the species and the slab's nearest atoms follow.", "cell_ang": [[11.067, 0.0, 0.0], [0.0, 11.067, 0.0], [0.0, 0.0, 22.0]], "atoms": ["C1 0.00 0.00 0.00", "F2 -0.79 -0.77 0.85", "Si3 -1.18 1.18 -0.99", "Ge4 1.24 -1.29 -0.94", "F 0.79 0.78 0.83", "H -1.90 1.96 0.06", "H 1.98 -1.98 0.22", "Si 0.09 2.62 -2.35", "Ge -2.69 -0.16 -2.25", "Ge -0.05 -2.85 -2.27", "Ge 2.78 -0.02 -2.34", "H 1.49 3.92 0.37", "H 3.98 1.41 0.35", "H -4.06 -1.72 0.40", "Ge 1.91 3.54 -1.06", "Si 3.64 1.81 -1.04", "H -1.54 -4.21 0.32"]}, "run_times": ["the ground state of a slab in VASP, in PBEsol and then r²SCAN, with its answer to a field (83 atoms): 467 s on 16 vCPUs (AMD EPYC).", "the ground state of a slab in VASP, in PBEsol and then r²SCAN and then HSE06 (83 atoms): 966 s on 16 vCPUs (AMD EPYC).", "a core hole of a slab in VASP, in PBEsol and then r²SCAN, 4 runs (83 atoms): 304 to 346 s each on 16 vCPUs (AMD EPYC, Intel Xeon).", "a core hole of a slab in VASP, in PBEsol and then r²SCAN and then HSE06, 4 runs (83 atoms): 683 to 927 s each on 16 vCPUs (AMD EPYC, Intel Xeon)."]}